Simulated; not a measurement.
{"formula": "MnF2", "space_group": "Pbcn", "property": "refractive index and optical absorption", "method": {"name": "r²SCAN+U by independent particles, moved to HSE06's gap, without excitons, local fields, phonons or spin–orbit coupling", "program": "dft", "known_error": "We have no test on magnets, and in our tests on 54 other crystals with direct gaps over 1.2 eV, it missed the refractive index measured below the gap by 3% on average."}, "notes": ["In a magnet one shift for all transitions is crude, and those within an ion's own shell, which colour many such crystals, are missing.", "The onsets share the error of HSE06's gap. We have no test on such salts of divalent manganese, and in our tests on ten ionic halides without moments, to which it gave 4 to 6 eV, HSE06 was 1.1 to 2.6 eV narrower than the measured band gap.", "The remaining notes are on the crystal's structure and ground state.", "In our tests on five chlorides and bromides, the gap in r²SCAN with a U was up to 1.5 eV too narrow. We have tested no fluoride, whose gap may be several eV too narrow.", "r²SCAN+U can choose the wrong magnetic order, or give one to a crystal that really has none."], "caution": "The crystal's structure or ground state is in some doubt; see the notes after the results.", "values": {"refractive_index_at_long_wavelengths": 1.51, "electronic_permittivity": 2.27, "refractive_index_at_589_nm": 1.52, "refractive_index_at_589_nm_by_polarisation": {"along a": 1.52, "along b": 1.51, "along c": 1.52}, "birefringence_at_long_wavelengths": 0.01, "birefringence_at_589_nm": 0.01, "abbe_number": 67, "onset_of_direct_absorption_at_1_per_μm_eV": 5.65, "onset_above_band_gap_eV": 0.79, "onset_of_direct_absorption_at_10_per_μm_eV": 6.86, "direct_absorption_at_589_nm_per_μm": 0, "efficiency_of_an_ideal_solar_cell_0.5_μm_thick_by_direct_absorption_percent": 0.0}, "measured": ["Measured on MnF2 (rutile, P42/mnm): electronic permittivity 2.25 (single crystal, along c, infrared reflectivity).", "Measured on MnF2 (rutile, P42/mnm): refractive index 1.476 (single crystal).", "Measured on MnF2 (P42/mnm): refractive index 1.476 (at 632.8 nm, in the basal plane, immersion and refractometer).", "Measured on MnF2 (P42/mnm): refractive index 1.501 (at 589 nm, along c).", "Measured on MnF2 (P42/mnm): refractive index 1.4 (single crystal, at 6000 nm).", "Measured on MnF2 (P42/mnm): refractive index 1.472 (at 589 nm, in the basal plane).", "Measured on MnF2 (P42/mnm): size of the birefringence 0.029 (at 632 nm)."], "structure": {"cell": {"a": 4.956, "b": 5.817, "c": 5.365}, "sites": [["Mn", "4c", 0, 0.1708, 0.25], ["F", "8d", 0.2285, 0.1059, 0.5789]], "relaxed_in": "r²SCAN+U (U = 1.7 eV on Mn)", "starting_structure": "a calculated one from the Materials Project"}, "ground_state": {"method": "r²SCAN+U", "program": "dft", "energy_above_hull_meV_per_atom": 0, "magnetic_order": "antiferromagnetic"}, "notes_on_the_results": {"notes": ["Every transition is moved up by 1.16 eV, which makes the least direct gap 5.03 eV, as in HSE06. The band gap in HSE06 is 4.86 eV, and without phonons nothing is absorbed between the two.", "The transition across r²SCAN+U's least direct gap, at Γ, is forbidden or nearly so: its Kane energy 2|p|²/m is under 0.01 eV. No transition at that point up to 3.0 eV higher has a mean Kane energy of 1 eV.", "Direct absorption that is under 1 per μm, but can still matter in a thick piece, begins at the least direct gap of 5.03 eV.", "Some polarisation reaches 1 per μm at 5.61 eV, and at 5.72 eV all of them do, a spread of 0.11 eV. By axis, it is first reached at 5.72 eV along a, 5.61 eV along b and 5.65 eV along c.", "Up to 12 eV, the mean ε₂, smoothed, has peaks of 0.78 at 7.1 eV and 1.0 at 8.4 eV.", "The remaining notes are on the crystal's structure and ground state.", "The crystal's relaxation began in space group P-42m with 12 atoms in the primitive cell, and didn't keep that symmetry.", "In rougher runs, whose k-points may differ, another magnetic order has nearly the lowest one's energy, and a gap in r²SCAN+U that is about 0.4 eV wider.", "Against the structure on which the magnetic orders were first compared, the lowest one's relaxation strains the crystal by up to 4.2% and shifts atoms by up to 0.80 Å."]}, "run_times": {"this_property": ["HSE06 single point with band energies (12 atoms, 36 k-points, bands at 9 k-points, spin-polarised): 31 s on 16 vCPUs (AMD EPYC).", "r²SCAN+U single point with independent-particle optics, 2 runs (12 atoms, 240 k-points, spin-polarised): 28 s (1 k-point for the optics, 41 empty bands) and 3.5 min (55 empty bands) on 16 vCPUs (AMD EPYC).", "Together these used 73 vCPU-minutes."]}}